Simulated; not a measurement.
{"formula": "Ti2MnAu", "space_group": "P4/mmm", "property": "relaxed structure and formation energy", "method": {"name": "r²SCAN", "program": "our DFT code", "known_error": "On magnetic metals in our tests, it missed measured formation enthalpies by 0.08 eV per atom and volumes by 2% on average. Its competing phases and elements may have used one too. Put on one zero, their energies agreed within 0.13 meV per atom in nine of ten, but about one magnetic run in fifty ended in another state."}, "notes": ["A learned potential took the relaxation's first steps, and DFT finished it. No distortion of lower symmetry was looked for, except any that an order of spins or orbitals brings, so the crystal may be unstable against one.", "The values with spin–orbit coupling rest on a further run, with no atom moved and the spins started along c. All the others leave it out. In our tests on six compounds, our DFT code and VASP differed by 0.01 eV per atom on average in the coupling's effect on the formation energy.", "The hull is built from a list of measured and predicted phases of these elements, in the same method. Most of those were relaxed by a learned potential and then loosely by DFT, which in a few left the potential's cell as it was.", "In our tests the cohesive energies of 22 transition metals missed by 0.4 eV per atom on average, and a compound carries its elements' errors in proportion.", "The states at the Fermi level are averaged over about 0.1 eV.", "The formation energy is relative to ω-Ti (lower in r²SCAN than its usual form), antiferromagnetic δ-Mn (lower in r²SCAN than its usual form) and fcc Au.", "r²SCAN can give a metal moments that are too large, or that the real one lacks, and can choose the wrong order."], "structure": {"cell": {"a": 2.986, "c": 7.286}, "sites": [["Ti", "2g", 0, 0, 0.2377], ["Mn", "1c", 0.5, 0.5, 0], ["Au", "1d", 0.5, 0.5, 0.5]], "relaxed_in": "r²SCAN", "before_relaxation": {"source": "a calculated one from the Open Quantum Materials Database", "space_group": "P4/mmm", "cell": {"a": 2.975, "c": 6.817}, "sites": [["Ti", "2g", 0, 0, 0.2093], ["Mn", "1c", 0.5, 0.5, 0], ["Au", "1d", 0.5, 0.5, 0.5]]}}, "values": {"formation_energy_eV_per_atom": -0.301, "energy_above_hull_meV_per_atom": 48, "cohesive_energy_eV_per_atom": 4.31, "band_gap_eV": 0.0, "states_at_fermi_level_per_eV_per_atom": 0.6, "unenhanced_sommerfeld_coefficient_mJ_per_K2_per_mol_of_atoms": 1.41, "density_g_per_cm3": 8.89, "volume_Å3_per_atom": 16.24, "magnetic_order": "antiferromagnetic", "kind_of_order_is_decided_in_this_method": true, "net_moment_μB_per_formula_unit": 0.0, "formation_energy_with_spin_orbit_eV_per_atom": -0.32, "band_gap_with_spin_orbit_eV": 0.0, "states_at_fermi_level_with_spin_orbit_per_eV_per_atom": 0.58, "dimensions_of_bonding": 3, "is_polar": false, "nearest_neighbours_Å": {"Ti–Mn": 2.73, "Ti–Au": 2.85}, "neighbours": {"Ti": "4 Mn at 2.73 Å, 4 Au at 2.85 Å and 5 Ti (4 at 2.99 and 1 at 3.46 Å)", "Mn": "8 Ti at 2.73 Å and 4 Mn at 2.99 Å [cuboctahedron]", "Au": "8 Ti at 2.85 Å and 4 Au at 2.99 Å [cuboctahedron]"}, "shortest_distances_of_other_pairs_Å": {"Mn–Au": 3.64}, "lowest_mixture_of_other_formulas": [{"formula": "Ti3Au", "space_group": "Pm-3n", "share_of_atoms": 0.625, "formation_energy_eV_per_atom": -0.387, "structure_is_from": "the Materials Project"}, {"formula": "Mn2Au", "space_group": "I4/mmm", "share_of_atoms": 0.281, "formation_energy_eV_per_atom": -0.344, "structure_is_from": "the Materials Project"}, {"formula": "TiMn2", "space_group": "Cmcm", "share_of_atoms": 0.094, "formation_energy_eV_per_atom": -0.107, "structure_is_from": "the Materials Project"}], "energy_above_that_mixture_meV_per_atom": 48}, "notes_on_the_results": {"notes": ["Another structure of this formula, one from OQMD in space group P4/mmm too, with much the same sites but 7% smaller in volume, lies 7 meV per atom above the crystal."]}, "run_times": {"relaxation_and_ground_state": ["The learned potential PET-OMat, first guess at the structure, which DFT may not use (4 atoms): 12 s on 4 vCPUs (AMD EPYC).", "Our DFT code, r²SCAN single point, 12 runs: from 8 s (4 atoms, 144 k-points, spin-polarised) to 47 s (8 atoms, 768 k-points, spin-polarised) on 4 vCPUs (AMD EPYC), summing to 3.2 min.", "Our DFT code, r²SCAN single point, 2 runs (8 atoms, spin-polarised): 15 s (400 k-points, light settings) and 22 s (1,936 k-points) on 16 vCPUs (AMD EPYC).", "Our DFT code, r²SCAN relaxation, 5 runs (4 atoms): from 10 s (576 k-points, spin-polarised, 2 steps) to 36 s (648 k-points, spin-polarised, 8 steps) on 4 vCPUs (AMD EPYC), summing to 1.7 min.", "Our DFT code, r²SCAN relaxation, 9 runs: from 12 s (4 atoms, 3,872 k-points, 6 steps) to 44 s (8 atoms, 1,936 k-points, spin-polarised, 6 steps) on 16 vCPUs (AMD EPYC), summing to 3.8 min.", "Our DFT code, r²SCAN single point, 17 runs (spin-polarised, light settings): from 18 s (4 atoms, 726 k-points) to 3.1 min (8 atoms, 384 k-points) on 4 vCPUs (AMD EPYC), summing to 16 min.", "Our DFT code, r²SCAN single point, 3 runs (8 atoms, spin-polarised, light settings): from 57 s (400 k-points) to 2.9 min (288 k-points) on 16 vCPUs (AMD EPYC), summing to 4.8 min.", "Our DFT code, r²SCAN single point with band energies (8 atoms, 768 k-points, bands at 175 k-points, spin-polarised): 19 s on 16 vCPUs (AMD EPYC).", "Our DFT code, r²SCAN single point with density of states (8 atoms, 162 k-points, 1,296-point k-mesh for the density of states, spin-polarised): 12 s on 16 vCPUs (AMD EPYC).", "Our DFT code, r²SCAN+SOC single point with density of states (8 atoms, 162 k-points, 1,296-point k-mesh for the density of states): 90 s on 16 vCPUs (AMD EPYC).", "Together these used 4.4 vCPU-hours."]}}